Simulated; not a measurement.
{"formula": "Y5Mg4Zn", "space_group": "P4/mmm", "property": "orbital make-up of the electronic states", "method": {"name": "r²SCAN, with Löwdin's projections of the states", "program": "our DFT code", "known_error": "In our tests on 61 crystals, our DFT code and VASP agreed within 0.05 eV on a centre and 1 point on a share nine times in ten, but another choice of orbitals often changes a share by 10 to 60% of itself, and typically moves a centre by 0.1 eV, or by 0.3 for an early metal's d and 0.7 for a metal's p."}, "notes": ["Our DFT code projects the states on free atoms' orbitals, made orthogonal by Löwdin's method, and our own script averages over energy, so counts and shares are approximate.", "A shell's centre is the mean energy of the middle 80% of its filled states, over all its element's atoms, and its marks are the means around their 10% and 90% points. Its count includes its share of the bonds, so a formally empty shell has one too.", "In our tests against measurement (in arXiv:1505.05245 and arXiv:2007.11150), r²SCAN put the d states of Zn and Cd 1.6 to 3.2 eV too high.", "Energies are from the Fermi level, and states are counted down to −17 eV. A shell may have gaps between its marks, so its centre is a mean and needn't be a level. Weight in a distant band can pull a mark far out, and the centre too.", "Densities of states are of both spins, and are converged to about 5%, except beside narrow peaks and in dips. Those at the Fermi level are averaged over about 0.1 eV, so beside a steep edge they take in its tail.", "The rest of the states lies in shells that aren't named, such as most elements' outer s, or in no orbital, as between the atoms. Most metals' empty p shells aren't projected on, so their neighbours' counts and shares take in part of that weight.", "The d shell of Y is wide enough to take in part of the neighbours' states, so its weight in the filled states and at the Fermi level can be too high."], "caution": "The crystal's structure or ground state is in some doubt; see the notes after the results.", "values": {"filled_shells": {"Y 4d": {"electrons_per_atom": 2.5, "centre_eV": -1.18, "lower_mark_eV": -3.1, "upper_mark_eV": -0.2}, "Zn 3d": {"electrons_per_atom": 9.9, "centre_eV": -7.07, "lower_mark_eV": -7.1, "upper_mark_eV": -7.0}}, "states_at_the_fermi_level_per_eV_per_atom": 0.85, "mean_states_per_eV_per_atom_in_ranges_from_the_fermi_level": {"−1.5 to 0 eV": 0.81, "−0.3 to 0 eV": 1.02, "0 to 0.3 eV": 0.89, "0 to 1.5 eV": 0.78}, "shares_at_the_fermi_level_percent": {"Y 4d": 75, "the rest": 24}, "states_at_the_fermi_level_per_eV_per_atom_of_its_element": {"Y 4d": 1.28, "Zn 3d": 0.023}}, "structure": {"cell": {"a": 3.724, "c": 19.22}, "sites": [["Y", "1a", 0, 0, 0], ["Y", "2g", 0, 0, 0.2061], ["Y", "2g", 0, 0, 0.4124], ["Mg", "2h", 0.5, 0.5, 0.1031], ["Mg", "2h", 0.5, 0.5, 0.3075], ["Zn", "1d", 0.5, 0.5, 0.5]], "relaxed_in": "r²SCAN", "starting_structure": "a calculated one from the Alexandria database"}, "ground_state": {"method": "r²SCAN", "program": "our DFT code", "energy_above_hull_meV_per_atom": 5, "magnetic_order": "ferromagnetic", "kind_of_order_is_decided_in_this_method": false}, "notes_on_the_results": {"notes": ["Within 1.5 eV of the Fermi level the density of states, per eV and atom and averaged over about 0.1 eV, is highest (1.10) at −0.20 eV. It stays above half of that from −1.38 to +0.62 eV. Within 1.5 eV of the Fermi level it is lowest (0.47) at +0.75 eV.", "The remaining notes are on the crystal's structure and ground state.", "The magnetic order is undecided, since a rougher run with opposed spins, which are slight within the atomic spheres, ended near or below parallel spins and wasn't followed up. DFT often gives a metal weak moments that the real one lacks, so this one's may not be real."]}, "run_times": {"this_property": ["Our DFT code, r²SCAN single point with density of states (10 atoms, 300 k-points, 1,296-point k-mesh for the density of states, spin-polarised): 51 s on 16 vCPUs (AMD EPYC)."]}}